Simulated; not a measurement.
{"formula": "MnRhPt14", "space_group": "Amm2", "property": "orbital make-up of the electronic states", "method": {"name": "r²SCAN, with Löwdin's projections of the states", "program": "our DFT code", "known_error": "In our tests on 61 crystals, our DFT code and VASP agreed within 0.05 eV on a centre and 1 point on a share nine times in ten, but another choice of orbitals often changes a share by 10 to 60% of itself, and typically moves a centre by 0.1 eV, or by 0.3 for an early metal's d and 0.7 for a metal's p."}, "notes": ["Our DFT code projects the states on free atoms' orbitals, made orthogonal by Löwdin's method, and our own script averages over energy, so counts and shares are approximate.", "A shell's centre is the mean energy of the middle 80% of its filled states, over all its element's atoms, and its marks are the means around their 10% and 90% points. Its count includes its share of the bonds, so a formally empty shell has one too.", "Energies are from the Fermi level, and states are counted down to −12 eV. A shell may have gaps between its marks, so its centre is a mean and needn't be a level. Weight in a distant band can pull a mark far out, and the centre too.", "Densities of states are of both spins, and are converged to about 5%, except beside narrow peaks and in dips. Those at the Fermi level are averaged over about 0.1 eV, so beside a steep edge they take in its tail.", "The rest of the states lies in shells that aren't named, such as most elements' outer s, or in no orbital, as between the atoms. Most metals' empty p shells aren't projected on, so their neighbours' counts and shares take in part of that weight.", "These states are calculated without spin–orbit coupling, which would split Pt 5d.", "The remaining notes are on the crystal's structure and ground state.", "The magnetic orders were compared without spin–orbit coupling, which is strong on Rh, and can change which is lowest.", "r²SCAN can give a metal moments that are too large, or that the real one lacks, and can choose the wrong order."], "values": {"filled_shells": {"Mn 3d": {"electrons_per_atom": 5.5, "centre_eV": -2.84, "lower_mark_eV": -5.1, "upper_mark_eV": -0.9}, "Rh 4d": {"electrons_per_atom": 8.2, "centre_eV": -2.72, "lower_mark_eV": -5.6, "upper_mark_eV": -0.5}, "Pt 5d": {"electrons_per_atom": 8.9, "centre_eV": -3.44, "lower_mark_eV": -6.1, "upper_mark_eV": -0.7}}, "states_at_the_fermi_level_per_eV_per_atom": 1.52, "mean_states_per_eV_per_atom_in_ranges_from_the_fermi_level": {"−1.5 to 0 eV": 1.29, "−0.3 to 0 eV": 1.42, "0 to 0.3 eV": 1.33, "0 to 1.5 eV": 0.57}, "shares_at_the_fermi_level_percent": {"Pt 5d": 86, "Rh 4d": 8, "Mn 3d": 1, "the rest": 5}, "states_at_the_fermi_level_per_eV_per_atom_of_its_element": {"Mn 3d": 0.26, "Rh 4d": 1.86, "Pt 5d": 1.49}}, "structure": {"cell": {"a": 9.22, "b": 5.517, "c": 9.547}, "sites": [["Mn", "2a", 0, 0, 0], ["Rh", "2a", 0, 0, 0.499], ["Pt", "2b", 0.5, 0, 0.1652], ["Pt", "2b", 0.5, 0, 0.6657], ["Pt", "4c", 0.2459, 0, 0.8335], ["Pt", "4c", 0.2474, 0, 0.3332], ["Pt", "4d", 0, 0.2492, 0.251], ["Pt", "4e", 0.5, 0.2498, 0.9156], ["Pt", "8f", 0.2438, 0.2498, 0.0818]], "relaxed_in": "r²SCAN", "starting_structure": "a calculated one from the Alexandria database"}, "ground_state": {"method": "r²SCAN", "program": "our DFT code", "energy_above_hull_meV_per_atom": 45, "magnetic_order": "antiferromagnetic"}, "notes_on_the_results": {"notes": ["Within 1.5 eV of the Fermi level the density of states, per eV and atom and averaged over about 0.1 eV, is highest (1.52) at the Fermi level. Within 1.5 eV of the Fermi level it is lowest (0.28) at the upper end of that range."]}, "run_times": {"this_property": ["Our DFT code, r²SCAN single point with density of states (32 atoms, 7×7×7 k-mesh, 13×13×13 k-mesh for the density of states, spin-polarised): 29 min on 16 vCPUs (AMD EPYC)."]}}